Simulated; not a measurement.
{"formula": "BeTe", "space_group": "F-43m", "property": "piezoelectric response", "method": {"name": "r²SCAN, from the Berry phases and stresses of strained cells, the Born charges and the vibrations at Γ, at 0 K", "program": "dft", "known_error": "In our tests of r²SCAN on three crystals like wurtzite, d₃₃ was 2 to 20% from the measured one, and a soft crystal's coefficients, or those whose electrons' and atoms' parts largely cancel, can be much further off."}, "notes": ["The coefficients are the independent ones of one domain, in Voigt's notation, with x along a and y in the plane of a and b. e is for a held strain, and d for a free crystal.", "The values leave out spin–orbit coupling.", "The remaining notes are on the crystal's structure and ground state.", "The gap in r²SCAN is typically 20 to 30% too narrow, by our tests.", "With spin–orbit coupling a gap in r²SCAN is usually too narrow, so it needn't be nearer the real one than the gap without."], "values": {"largest_longitudinal_e_C_per_m2": 0.29, "largest_longitudinal_d_pC_per_N": 2.7, "largest_shear_d_pC_per_N": 4.8, "size_of_hydrostatic_d_pC_per_N": 0.0, "largest_longitudinal_g_mV_m_per_N": 37.3, "largest_thickness_coupling_k2_percent": 0.9, "largest_shear_thickness_coupling_k2_percent": 1.6, "largest_clamped_film_e31f_C_per_m2": 0.25, "largest_harvesting_figure_GPa": 0.9, "e_C_per_m2": {"e14": -0.25}, "d_pC_per_N": {"d14": -4.8}, "elastic_constants_GPa": {"C11": 102, "C12": 38.5, "C44": 52.5}}, "measured": ["Measured on BeTe (F-43m): C11 89 GPa (film, Raman frequencies of folded acoustic phonons)."], "structure": {"cell": {"a": 5.658}, "sites": [["Be", "4a", 0, 0, 0], ["Te", "4c", 0.25, 0.25, 0.25]], "relaxed_in": "r²SCAN", "starting_structure": "a calculated one from the Materials Project"}, "ground_state": {"method": "r²SCAN", "program": "dft", "energy_above_hull_meV_per_atom": 0, "magnetic_order": "none"}, "notes_on_the_results": {"notes": ["The longitudinal e is largest in size along [111], at −0.29 C/m². Of that, −0.65 comes from the electrons with the atoms held, and +0.36 from the atoms' shifts, which follow the vibration at 456 cm⁻¹ (93% Be, by kinetic energy).", "A plate's most nearly longitudinal thickness vibration has a coupling k² of up to 0.9%, with the plate's normal along [111]. Along it, the static permittivity with the cell held is 8.2, and the stiffness against stretching is 129 GPa. A shear thickness vibration's k² is up to 1.6%, with the normal along [110].", "In a film that its substrate holds in the plane, the transverse coefficient e₃₁,f, which is the charge on its faces for a stretch in the plane, is up to 0.25 C/m² in size, with the film's normal along [001]. The harvesting figure e₃₁,f²/ε is up to 0.9 GPa, with the normal along [001], where the film's relative permittivity is 8.2.", "In size, the largest longitudinal d is 2.7 pC/N, along [111]. The largest voltage coefficient g of a plate with electrodes on its faces, which is d over the free crystal's permittivity, both along its normal, is 37.3 mV m/N, along [111]. The largest shear coefficient of any cut is 4.8 pC/N in size, with the field along [001], and the shear in the plane normal to the field. The crystal isn't polar, so an equal pressure on all sides gives no polarisation."]}, "run_times": {"this_property": ["r²SCAN DFPT Γ-point phonons, permittivity and Born charges with their ground state (2 atoms, 6×6×6 k-mesh, 6×6×6 k-mesh for the field's response in a reduced basis): 18 s on 4 vCPUs (Intel Xeon).", "r²SCAN single point with Berry-phase polarisation, 3 runs (2 atoms, 6×6×6 k-mesh): 1 to 2 s each on 4 vCPUs (AMD EPYC), summing to 5 s.", "Together these used 92 vCPU-seconds."]}}